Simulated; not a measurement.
{"formula": "ZrAg2", "space_group": "I4/mmm", "property": "magnetic ground state among collinear orders", "method": {"name": "r²SCAN", "program": "dft", "known_error": "On metals with no moment on V to Ni or in an f shell in our tests, it told rightly whether a magnet has a net moment or is an antiferromagnet in 4 of 7, gave moments to 7 of 18 that have no magnetic order, and made weak magnets' moments several times too large. Its competing phases and elements may have used one too. Put on one zero, their energies agreed within 0.13 meV per atom in nine of ten, but about one magnetic run in fifty ended in another state."}, "notes": ["The moments are spins alone, and a site's is that within a sphere whose radius is about 0.4 of its atom's shortest bond.", "A real form can lie above another if it is made at high pressure or temperature. DFT can also misrank two forms, as r²SCAN puts rutile above anatase, and hcp Co above bcc.", "r²SCAN can give a metal moments that are too large, or that the real one lacks, and can choose the wrong order."], "caution": "Some of these results are doubtful; see the notes after them.", "structure": {"cell": {"a": 3.537, "c": 9.062}, "sites": [["Zr", "2a", 0, 0, 0], ["Ag", "4e", 0, 0, 0.3276]], "relaxed_in": "r²SCAN", "starting_structure": "a calculated one from the Materials Project"}, "values": {"magnetic_order": "antiferromagnetic", "kind_of_order_is_decided_in_this_method": true, "net_moment_μB_per_formula_unit": 0.0, "site_moments_μB": {"Zr": [0.37, -0.37]}, "list_of_orders": [{"order": "the ground state's order (spins opposed in none of the Zr–Zr pairs at 3.54 Å and all at 5.18 Å)", "energy_meV_per_magnetic_atom": -5.1}, {"order": "parallel spins", "energy_meV_per_magnetic_atom": 0}, {"order": "spins opposed in 1/4 of the Zr–Zr pairs at 3.54 Å and 1/4 at 5.18 Å (0.3 μB on Zr)", "energy_meV_per_magnetic_atom": 13.0}, {"order": "spins opposed in half of the Zr–Zr pairs at 3.54 Å and half at 5.18 Å (0.2 μB on Zr)", "energy_meV_per_magnetic_atom": 16.6}]}, "ground_state": {"method": "r²SCAN", "program": "dft", "energy_above_hull_meV_per_atom": 37}, "notes_on_the_results": {"notes": ["By their coarse meshes of k-points, the list's energies can be several meV off.", "In a separate calculation of its elastic constants at 0 K, a strain lowered the structure's energy, so it came out mechanically unstable. These values are for it undistorted.", "Another structure of this formula, one from Alexandria in space group P6/mmm, lies 17 meV per atom below the crystal.", "Spins are parallel out to 5.00 Å, and opposed in all of the Zr–Zr pairs at 5.18 Å and in none at 7.07 Å. The spins form alternating (001) layers, 4.5 Å apart.", "This is the lowest state found from six collinear starts. The list's distances and energies, per Zr, are from rougher runs with fewer k-points, on the structure relaxed from parallel spins. With the full k-points, and relaxed only where that promised a gain, this state lies 6.6 meV per Zr below parallel spins. Relaxing this order promised next to no gain, so its structure is the one to which the parallel start relaxed. The list leaves out the state without moments, which lies at +20."]}}